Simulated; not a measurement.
{"defect": "a vacancy of O", "passivant": "H", "place": "1.8 Å into the orthorhombic Hf₀.₅Zr₀.₅O₂ from interface 2, orthorhombic Hf₀.₅Zr₀.₅O₂(100) over amorphous SiO₂", "stack": "orthorhombic Hf₀.₅Zr₀.₅O₂(100) on amorphous SiO₂", "series": ["the passivants of one O vacancy (at O122, a vacancy of O) in a stack of orthorhombic Hf₀.₅Zr₀.₅O₂(100) on amorphous SiO₂, by the passivant"], "model": "The clean cell has 261 atoms and is 11.3 × 11.3 Å in the plane. It repeats 13 Å of orthorhombic Hf₀.₅Zr₀.₅O₂ and 13 Å of amorphous SiO₂, with no vacuum. The periodic stack has 13 Å of orthorhombic Hf₀.₅Zr₀.₅O₂(100), at its own lattice, and 13 Å of amorphous SiO₂, with two abrupt interfaces and no hydrogen. The crystal's longest axis is normal to the interfaces, so it is polarised along them, and not across them. The glass was melted and quenched between the crystal's faces, with springs to keep the crystal whole, on the learned potential NEP89, and then annealed on the learned potential PET-MAD, while a restraint kept the layers from polarising along the normal. This one was chosen from 8 that r²SCAN relaxed, by their energies, gaps, built-in fields and odd coordinations. It was made with Hf, of which Zr then replaced half, in an ordered pattern. r²SCAN aged it by keeping whichever of 252 local disturbances lowered it, and relaxed its atoms and its period. It is one model of many possible local structures.", "method": "Plane-wave PAW DFT in our DFT code, with waves that fade out about a cutoff of 510 eV and end at 561, the one k-point (¼, ¼, ¼) and 0.01 eV of Gaussian smearing. The meta-GGA r²SCAN and the screened hybrid HSE06 each relaxed all the atoms, at a fixed lattice. The learned potential PET-MAD, which knows no charge, relaxed 34 starts of the bare defect and 46 with the passivant, and proposed their forms. Rough neutral single points, and then the relaxed states' orbitals, suggested which charges could be stable with the Fermi level between about -0.4 and 7.0 eV on HSE06's scale below. No charge past ±4 was tried, nor past ±2 in a cell that differs from the clean one only by an O atom or an added H. r²SCAN relaxed the likeliest forms, and any that were built by rule, with the charge +2, +1, 0, −1 or −2 when bare and +4, +3, +2, +1, 0 or −1 with the passivant. In each charge that the bare defect or the passivated one held, it also relaxed any new form among the lowest two that another learned potential found from those forms and 32 or more distortions. For the bare and the passivated defect that search had two rounds, whose starts and forms are counted together, repeats included. The second had more and other distortions, and handed up to twice as many forms to r²SCAN. Since the first binding energies suggested that the two cells had settled differently, each was then also started from the other's stable states, with the passivant taken out or put in as ions. HSE06 relaxed the lowest of them, and further starts. Each charge's lowest state was then solved again with a free spin and a search for lower electronic states. A charge counts only if it stays at the defect, and its periodic images are removed by this study's own solution of Komsa and Pasquarello's model for layered dielectrics. The single points are only of the charges that HSE06 holds. So small a cell can't show a shallow level. A layer's band edges are calculated apart, in the same functional on a k-mesh, and lined up by the potential at its inner atoms. They are the bulk material's, and lack a thin layer's confinement, though a monolayer's are those of the lone sheet. A crystal's have r²SCAN's shift from spin–orbit coupling, which nothing else has, and a glass's lie in the tails of its bands. No energy has vibrations or temperature.", "known_errors": "Against 10 measured activation energies of H₂'s reaction with dangling bonds and of the H's loss, with zero-point terms, HSE06 was 0.35 eV off on average (16% of their size). That missed our marks, but beat predicting no change between like cases. The others' mean misses were: HISS 0.36 eV (17%), r²SCAN 0.39 eV (18%). At the Si and Ge of a channel, its barriers counted from H₂ in the gas were on average 0.33 eV too low (21%), and its energies to free an H atom 0.48 eV too high (18%). Some of the measured barriers count from H₂ dissolved in the oxide, which could move that first error by 0.1 eV (6%) either way. Those are all in Si, SiGe, SiC or SiO₂, and no other material's, passivant's or step's energy was checked. r²SCAN's anharmonic X–H stretches were on average 2.6% from 12 measured ones, some of them on free surfaces. That failed our check, as it did no better between like cases than predicting no change. Against 10 measured levels of dangling bonds at Si and SiC under SiO₂, HSE06 was 0.58 eV off on average (28% of the gap). That failed our check, as it did no better between like cases than predicting no change. On Si its +1/0 levels were on average 0.31 eV too low (28%), and its 0/−1 levels 0.13 eV too high (12%). On SiC those of a C adatom over a second-layer C, which may not be the measured centre, were 2.01 eV too high (62%). Against 46 measured levels of main-group defects in bulk crystals, placed in the middle of such stacks' channels, HSE06 gave a value for 43, and was 0.13 eV off on average (7% of the gap). That missed our marks, but beat predicting no change between like cases. Against 24 measured levels of transition metals placed likewise, HSE06 was 0.18 eV off on average (13% of the gap). That passed our check. Against 9 measured levels in insulators, which are less surely assigned, HSE06 gave a value for 7, and was 0.54 eV off on average (8% of the insulator's calculated gap), mostly too low. That missed our marks, but beat predicting no change between like cases. Against 36 measured valence offsets at insulators, HSE06 was 0.73 eV off on average (36% of their size), mostly too low. That missed our marks, but beat predicting no change between like cases. HSE06's isotropic hyperfine couplings were a median of 22% from 9 measured ones. That missed our marks, but beat predicting no change between like cases. A 4×4 k-mesh moved r²SCAN's formation energies of seven defects by up to 0.03 eV (about 1%) in a stack on Si that is 12 Å wide, and a Si vacancy's by 0.18 eV (about 5%) in one of 11 Å. The search for forms had one round unless the method says two, and it can miss a lower one, above all in a glass. After one round, a harder search put some charge over 0.1 eV lower in r²SCAN in 18 of 70 random defects, by 0.55 eV on average (19% of those formation energies) and up to 1.3. After two, a third round did so in 8 of 50 others, by 0.47 eV on average (23% of those formation energies) and up to 1.0. A state with fewer than two unpaired electrons had our DFT code's light search for lower electronic states, and its standard one lowered none of 180 such states. In 139 defects, VASP's r²SCAN levels on the same structures differed by 0.02 eV on average (0.8% of the first layer's HSE06 gap). In 73 cases drawn at random, a wider search from another seed found a passivated form over 0.1 eV lower in r²SCAN for 21, by up to 3.44 eV (74% of its binding energy). In 69 cases, VASP's r²SCAN binding energy on the same structures differed by 0.03 eV on average (0.5%).", "notes": ["In HSE06's charge +3 the passivant has left the vacancy's neighbours, and bonds only to O136. That charge's energies and levels are those of the open vacancy with the passivant beside it.", "In HSE06's charge +2 the passivant has left the vacancy's neighbours, and bonds only to O208. That charge's energies and levels are those of the open vacancy with the passivant beside it.", "The lone interstitial: In HSE06's charge +1 it brings the new bond O94–H262. In HSE06's charge −1 it brings the new bonds Hf30–H262, Zr34–H262 and Hf40–O55.", "With the passivant: In charge +3 it lies 0.8 Å into the amorphous SiO₂ from interface 2, orthorhombic Hf₀.₅Zr₀.₅O₂(100) over amorphous SiO₂.", "With the passivant: In charge +2 it lies 1.2 Å into the amorphous SiO₂ from interface 2, orthorhombic Hf₀.₅Zr₀.₅O₂(100) over amorphous SiO₂.", "The interstitial H that some binding energies count from isn't at the named place in every charge. In HSE06 its charge +1 lies 4.1 Å into the orthorhombic Hf₀.₅Zr₀.₅O₂."], "conventions": "Edges, levels and orbitals count from each functional's own valence edge of orthorhombic Hf₀.₅Zr₀.₅O₂, where that layer comes nearest to the bare defect, though a lone interstitial inside that layer counts from the edge at its own place. A built-in field makes that edge vary with depth, which moves any energy that changes the charge. A binding energy is what it takes to remove the passivant, and a reaction energy is negative where passivation gives energy off. An energy at an edge or at mid-gap has the Fermi level there in orthorhombic Hf₀.₅Zr₀.₅O₂, and each defect in its lowest held charge. Atoms keep their numbers in the clean stack, added ones follow those, and z runs across the layers. Each near atom is at its periodic image nearest the defect, so a bond may cross the cell's edge. An IAO charge is an atom's charge in our DFT code's intrinsic atomic orbitals.", "band_edges_eV": {"HSE06": {"orthorhombic Hf₀.₅Zr₀.₅O₂": {"valence": 0.0, "conduction": 5.57}, "amorphous SiO₂": {"valence": -0.43, "conduction": 7.04}}, "HISS": {"orthorhombic Hf₀.₅Zr₀.₅O₂": {"valence": 0.0, "conduction": 6.44}, "amorphous SiO₂": {"valence": -0.45, "conduction": 8.09}}, "TASK": {"orthorhombic Hf₀.₅Zr₀.₅O₂": {"valence": 0.0, "conduction": 5.2}, "amorphous SiO₂": {"valence": -0.41, "conduction": 8.09}}, "r²SCAN": {"orthorhombic Hf₀.₅Zr₀.₅O₂": {"valence": 0.0, "conduction": 4.45}, "amorphous SiO₂": {"valence": -0.32, "conduction": 6.04}}, "G₀W₀ from HSE06, in the bulk crystal, on HSE06's scale, with no like correction to the defect's levels": {"known_error": "G₀W₀'s edges aren't shown to be better than the hybrids'. It has no vertex terms or vibrations, its gap of Si is 1.41 eV, or 26% over the 1.12 measured at room temperature, and a start from r²SCAN made seven crystals' gaps 6 to 15% narrower.", "orthorhombic Hf₀.₅Zr₀.₅O₂": {"valence": -0.77, "conduction": 5.62}}}, "binding_energy_eV": {"against a free H atom": {"with both in charge +2": {"HSE06": 2.39, "HISS": 2.46, "r²SCAN": 2.37}, "with both in charge +1": {"HSE06": 3.62, "HISS": 3.72, "r²SCAN": 3.69}, "with both in charge 0": {"HSE06": 2.78, "HISS": 2.87, "r²SCAN": 2.96}, "with both in charge −1": {"HSE06": 2.98, "HISS": 3.0, "r²SCAN": 3.06}, "at the valence edge": {"HSE06": 5.94, "HISS": 6.65, "r²SCAN": 5.18}, "at mid-gap": {"HSE06": 3.16, "HISS": 3.43, "r²SCAN": 2.95}, "at the conduction edge": {"HSE06": 2.32, "HISS": 2.28, "r²SCAN": 2.7}}, "against interstitial H, as found at one place 6.2 Å into the orthorhombic Hf₀.₅Zr₀.₅O₂": {"at the conduction edge, where HSE06 gives that the charge −1": {"HSE06": -0.49, "r²SCAN": 0.09}}}, "reaction_energy_at_mid-gap_eV": {"exchanging atoms with H₂ molecules": {"HSE06": -0.89, "HISS": -1.16, "r²SCAN": -0.62}}, "effect on the gap of orthorhombic Hf₀.₅Zr₀.₅O₂": {"bare, it has a deep level in the gap; with the passivant, it has a deep level in the gap, but in charge +3 the passivant has left the vacancy": ["HSE06", "HISS", "TASK", "r²SCAN"]}, "lowest_held_charges_as_the_Fermi_level_rises_through_that_gap": {"bare": {"HSE06": ["+2", "+1", "0", "−2"], "HISS": ["+2", "+1", "0", "−2"], "TASK": ["+2", "+1", "0", "−2"], "r²SCAN": ["+2", "+1", "0", "−2"]}, "passivated": {"HSE06": ["+3", "+1", "−1"], "HISS": ["+3", "+1", "0", "−1"], "TASK": ["+3", "+1", "0", "−1"], "r²SCAN": ["+3", "+1", "0", "−1"]}}, "charge_transition_levels_eV": {"bare": {"+2/+1": {"HSE06": 3.79, "HISS": 4.42, "TASK": 3.45, "r²SCAN": 3.05}, "+1/0": {"HSE06": 4.03, "HISS": 4.68, "TASK": 3.63, "r²SCAN": 3.29}, "0/−1, which are never the lowest together in HSE06": {"HSE06": 5.01, "HISS": 5.8, "TASK": 4.62, "r²SCAN": 4.15}, "0/−2": {"HSE06": 4.96, "HISS": 5.76, "TASK": 4.52, "r²SCAN": 4.13}, "−1/−2, which are never the lowest together in HSE06": {"HSE06": 4.91, "HISS": 5.73, "TASK": 4.41, "r²SCAN": 4.1}}, "passivated": {"+3/+2, which are never the lowest together in HSE06": {"HSE06": 3.55, "HISS": 4.19, "TASK": 3.17, "r²SCAN": 2.81}, "+3/+1": {"HSE06": 3.06, "HISS": 3.67, "TASK": 2.5, "r²SCAN": 2.27}, "+2/+1, which are never the lowest together in HSE06": {"HSE06": 2.56, "HISS": 3.15, "TASK": 1.83, "r²SCAN": 1.72}, "+1/0, which are never the lowest together in HSE06": {"HSE06": 4.86, "HISS": 5.54, "TASK": 4.45, "r²SCAN": 4.02}, "+1/−1": {"HSE06": 4.84, "HISS": 5.6, "TASK": 4.45, "r²SCAN": 4.04}, "0/−1, which are never the lowest together in HSE06": {"HSE06": 4.82, "HISS": 5.67, "TASK": 4.46, "r²SCAN": 4.06}}}, "agreement_of_the_functionals": {"spread_of_the_binding_energy_at_mid-gap": "0.48 eV, or 15% of HSE06's binding energy", "all_give_the_reaction_with_the_elements_one_sign": true}, "bare_at_mid-gap_in_HSE06": [{"charge": "+2", "net_spin_moment_mu_B": 0, "atoms": [{"atom": "Zr4", "bonds_angstrom": {"O109": 2.079, "O200": 2.079, "O91": 2.094, "O113": 2.121, "O208": 2.196, "O248": 2.251, "O143": 2.427}, "iao_charge": 1.65, "iao_charge_in_the_clean_stack": 1.66}, {"atom": "Hf8", "bonds_angstrom": {"O136": 1.908, "O111": 2.11, "O227": 2.132, "O261": 2.217, "O110": 2.276, "O93": 2.327, "O208": 2.485}, "iao_charge": 1.58, "iao_charge_in_the_clean_stack": 1.54}, {"atom": "Zr13", "bonds_angstrom": {"O87": 1.994, "O72": 2.009, "O91": 2.026, "O110": 2.05, "O64": 2.302, "O112": 2.329, "O60": 2.602}, "iao_charge": 1.57, "iao_charge_in_the_clean_stack": 1.6}, {"atom": "Hf9", "bonds_angstrom": {"O230": 2.015, "O123": 2.029, "O248": 2.1, "O139": 2.187, "O188": 2.204, "O102": 2.29, "O112": 2.4}, "iao_charge": 1.62, "iao_charge_in_the_clean_stack": 1.64}, {"atom": "O91", "bonds_angstrom": {"Zr13": 2.026, "Zr4": 2.094, "Hf20": 2.23}, "bond_angles_degrees": [110.3, 113.0, 125.4], "iao_charge": -0.79, "iao_charge_in_the_clean_stack": -0.78}, {"atom": "Hf10", "bonds_angstrom": {"O143": 1.997, "O203": 2.06, "O125": 2.123, "O216": 2.159, "O150": 2.171, "O114": 2.362, "O109": 2.582}, "iao_charge": 1.67, "iao_charge_in_the_clean_stack": 1.65}, {"atom": "O95", "bonds_angstrom": {"Hf16": 2.02, "Zr14": 2.068, "Zr5": 2.252}, "bond_angles_degrees": [102.5, 108.4, 127.6], "iao_charge": -0.79, "iao_charge_in_the_clean_stack": -0.83}], "distances_across_the_defect_angstrom": {"Zr4–Zr13": 3.66, "Hf8–Zr13": 3.92, "Zr4–Hf8": 3.93}, "new_bonds_angstrom": {"Zr4–O91": 2.09, "Zr5–O95": 2.25, "Hf8–O208": 2.49, "Zr13–O60": 2.6}, "broken_bonds_angstrom": {"Hf9–O91": 3.22, "Hf10–O95": 2.99}, "largest_move_of_a_host_atom_angstrom": {"within 5 Å": 1.02, "beyond": 0.73}, "localised_orbitals": [{"eV": 5.09, "spin": "both", "filling": 0.0, "share_on_the_near_atoms": 0.72, "largest_shares": {"Zr4": 0.32, "O208": 0.07, "Hf8": 0.06, "O91": 0.06}}], "included_correction_for_periodic_images_eV": 0.1}], "passivated_in_HSE06": [{"charge": "+3", "net_spin_moment_mu_B": 0, "atoms": [{"atom": "H262", "bonds_angstrom": {"O136": 0.965}, "iao_charge": 0.42}, {"atom": "Hf9", "bonds_angstrom": {"O230": 2.008, "O123": 2.03, "O248": 2.093, "O188": 2.2, "O139": 2.206, "O102": 2.304, "O112": 2.402}, "iao_charge": 1.62, "iao_charge_in_the_clean_stack": 1.64}, {"atom": "O91", "bonds_angstrom": {"Zr13": 2.028, "Zr4": 2.077, "Hf20": 2.253}, "bond_angles_degrees": [109.9, 111.6, 126.4], "iao_charge": -0.78, "iao_charge_in_the_clean_stack": -0.78}, {"atom": "Hf10", "bonds_angstrom": {"O143": 2.003, "O203": 2.059, "O125": 2.113, "O150": 2.157, "O216": 2.189, "O114": 2.408, "O109": 2.501}, "iao_charge": 1.67, "iao_charge_in_the_clean_stack": 1.65}, {"atom": "O95", "bonds_angstrom": {"Hf16": 2.018, "Zr14": 2.06, "Zr5": 2.234}, "bond_angles_degrees": [103.0, 109.0, 127.6], "iao_charge": -0.79, "iao_charge_in_the_clean_stack": -0.83}], "new_bonds_angstrom": {"Zr4–O91": 2.08, "Zr5–O95": 2.23, "Hf8–O208": 2.34, "Zr13–O60": 2.57, "O136–H262": 0.96}, "broken_bonds_angstrom": {"Hf9–O91": 3.2, "Hf10–O95": 3.04}, "largest_move_of_a_host_atom_angstrom": {"within 5 Å": 1.13, "beyond": 0.92}, "included_correction_for_periodic_images_eV": 0.25, "near_atoms_angstrom": {"O110": [1.67, -0.69, 0.61], "Hf8": [1.61, 0.88, -0.95], "O208": [-0.28, 0.13, -2.09], "Zr4": [-2.08, -0.43, -0.79], "O91": [-1.44, -1.67, 0.75], "Zr13": [0.22, -1.41, 1.89], "O93": [0.71, 2.2, 0.61], "O109": [-2.25, 1.22, 0.46], "O87": [-0.69, 0.24, 2.53], "Hf19": [-0.98, 2.19, 1.97], "O261": [2.51, -0.93, -1.77], "O112": [0.7, -3.17, 0.44], "O136": [1.04, 2.6, -1.94], "O111": [3.22, 1.42, 0.29], "O248": [-1.82, -2.42, -1.83], "O143": [-2.31, 1.39, -2.33], "Zr2": [2.33, -2.7, -0.66], "O114": [-1.53, 3.63, 0.48], "O188": [0.9, -3.23, -2.27], "H262": [1.48, 2.78, -2.78], "Hf9": [-0.79, -4.13, -1.19], "Hf10": [-3.06, 2.88, -1.22], "Hf20": [-3.2, -2.33, 1.98], "O216": [-1.27, 3.89, -1.97], "O125": [-4.6, 1.97, -0.1], "O123": [-2.42, -4.46, -0.02], "O102": [-0.22, -5.53, 0.55], "O230": [-1.67, -5.01, -2.76], "O139": [0.66, -5.66, -1.84], "Zr14": [-1.94, 5.49, 1.65], "O150": [-4.87, 2.77, -2.38], "O95": [-3.78, 4.88, 0.96], "O203": [-3.84, 4.73, -1.65], "Zr5": [-4.35, -4.91, -0.55], "Hf16": [-5.43, 4.45, 2.06]}}, {"charge": "+2", "net_spin_moment_mu_B": 1, "atoms": [{"atom": "H262", "bonds_angstrom": {"O208": 0.965}, "iao_charge": 0.42}, {"atom": "Zr4", "bonds_angstrom": {"O109": 2.074, "O113": 2.083, "O91": 2.124, "O200": 2.138, "O248": 2.284, "O208": 2.417, "O143": 2.559}, "iao_charge": 1.5, "iao_charge_in_the_clean_stack": 1.66}, {"atom": "Hf8", "bonds_angstrom": {"O136": 1.927, "O111": 2.064, "O227": 2.175, "O110": 2.213, "O261": 2.224, "O93": 2.234}, "iao_charge": 1.41, "iao_charge_in_the_clean_stack": 1.54}, {"atom": "Hf9", "bonds_angstrom": {"O123": 2.023, "O230": 2.027, "O248": 2.09, "O139": 2.193, "O188": 2.218, "O102": 2.25, "O112": 2.388}, "iao_charge": 1.61, "iao_charge_in_the_clean_stack": 1.64}, {"atom": "O91", "bonds_angstrom": {"Zr13": 2.037, "Zr4": 2.124, "Hf20": 2.133}, "bond_angles_degrees": [111.7, 114.9, 120.0], "iao_charge": -0.77, "iao_charge_in_the_clean_stack": -0.78}, {"atom": "Hf10", "bonds_angstrom": {"O143": 2.007, "O203": 2.058, "O125": 2.124, "O216": 2.175, "O150": 2.183, "O114": 2.365, "O109": 2.547}, "iao_charge": 1.67, "iao_charge_in_the_clean_stack": 1.65}, {"atom": "O95", "bonds_angstrom": {"Hf16": 2.027, "Zr14": 2.085, "Zr5": 2.305}, "bond_angles_degrees": [100.7, 106.6, 125.9], "iao_charge": -0.81, "iao_charge_in_the_clean_stack": -0.83}], "new_bonds_angstrom": {"Zr4–O91": 2.12, "Zr5–O95": 2.3, "O208–H262": 0.96}, "broken_bonds_angstrom": {"Hf9–O91": 3.23, "Hf10–O95": 2.86}, "largest_move_of_a_host_atom_angstrom": {"within 5 Å": 0.78, "beyond": 0.57}, "hirshfeld_spins": {"Zr4": 0.33, "Hf8": 0.25, "Zr13": 0.13}, "hyperfine_couplings_MHz": [{"atom": "Hf8", "isotope": "Hf-177", "isotropic": 138.0, "principal_values": [127.3, 129.1, 157.5]}, {"atom": "Zr4", "isotope": "Zr-91", "isotropic": -91.9, "principal_values": [-127.0, -79.0, -69.6]}, {"atom": "O110", "isotope": "O-17", "isotropic": -19.9, "principal_values": [-32.1, -13.8, -13.6]}, {"atom": "O208", "isotope": "O-17", "isotropic": -13.2, "principal_values": [-17.4, -11.1, -11.0]}], "localised_orbitals": [{"eV": 2.36, "spin": "up", "filling": 1.0, "share_on_the_near_atoms": 0.38, "largest_shares": {"Zr4": 0.28, "Hf8": 0.2, "O110": 0.09, "Zr13": 0.08}}, {"eV": 4.43, "spin": "down", "filling": 0.0, "share_on_the_near_atoms": 0.34, "largest_shares": {"Zr4": 0.25, "Hf8": 0.18, "Zr13": 0.11, "O110": 0.08}}], "included_correction_for_periodic_images_eV": 0.15}, {"charge": "+1", "net_spin_moment_mu_B": 0, "atoms": [{"atom": "H262", "bonds_angstrom": {"Hf8": 2.033, "Zr4": 2.043, "Zr13": 2.263}, "bond_angles_degrees": [107.5, 112.7, 139.7], "iao_charge": -0.34}, {"atom": "Hf9", "bonds_angstrom": {"O230": 2.019, "O123": 2.032, "O248": 2.063, "O188": 2.202, "O139": 2.205, "O102": 2.252, "O112": 2.411}, "iao_charge": 1.61, "iao_charge_in_the_clean_stack": 1.64}, {"atom": "O91", "bonds_angstrom": {"Zr13": 2.042, "Hf20": 2.104, "Zr4": 2.172}, "bond_angles_degrees": [111.1, 112.2, 122.4], "iao_charge": -0.77, "iao_charge_in_the_clean_stack": -0.78}, {"atom": "Hf10", "bonds_angstrom": {"O143": 1.929, "O203": 2.065, "O125": 2.132, "O150": 2.184, "O216": 2.193, "O114": 2.477, "O109": 2.531}, "iao_charge": 1.64, "iao_charge_in_the_clean_stack": 1.65}, {"atom": "O95", "bonds_angstrom": {"Hf16": 2.017, "Zr14": 2.085, "Zr5": 2.333}, "bond_angles_degrees": [100.0, 106.4, 126.7], "iao_charge": -0.81, "iao_charge_in_the_clean_stack": -0.83}], "new_bonds_angstrom": {"Zr4–O91": 2.17, "Zr4–H262": 2.04, "Zr5–O95": 2.33, "Hf8–H262": 2.03, "Zr13–H262": 2.26}, "broken_bonds_angstrom": {"Hf9–O91": 3.21, "Hf10–O95": 2.89}, "largest_move_of_a_host_atom_angstrom": {"within 5 Å": 0.72, "beyond": 0.56}, "included_correction_for_periodic_images_eV": 0.01}, {"charge": "0", "net_spin_moment_mu_B": 1, "atoms": [{"atom": "H262", "bonds_angstrom": {"Zr4": 2.002, "Hf8": 2.007, "Zr13": 2.212}, "bond_angles_degrees": [105.7, 114.2, 135.5], "iao_charge": -0.31}, {"atom": "Zr4", "bonds_angstrom": {"H262": 2.002, "O208": 2.085, "O113": 2.238, "O200": 2.264, "O91": 2.264, "O248": 2.265, "O109": 2.317, "O143": 2.797}, "iao_charge": 1.31, "iao_charge_in_the_clean_stack": 1.66}, {"atom": "Hf9", "bonds_angstrom": {"O230": 2.031, "O248": 2.033, "O123": 2.034, "O188": 2.206, "O139": 2.213, "O102": 2.281, "O112": 2.405}, "iao_charge": 1.61, "iao_charge_in_the_clean_stack": 1.64}, {"atom": "O91", "bonds_angstrom": {"Zr13": 2.015, "Hf20": 2.048, "Zr4": 2.264}, "bond_angles_degrees": [103.3, 113.1, 126.5], "iao_charge": -0.76, "iao_charge_in_the_clean_stack": -0.78}, {"atom": "Hf10", "bonds_angstrom": {"O143": 1.932, "O203": 2.081, "O125": 2.131, "O150": 2.21, "O216": 2.221, "O109": 2.42, "O114": 2.475}, "iao_charge": 1.65, "iao_charge_in_the_clean_stack": 1.65}, {"atom": "O95", "bonds_angstrom": {"Hf16": 2.01, "Zr14": 2.082, "Zr5": 2.366}, "bond_angles_degrees": [99.0, 105.9, 127.7], "iao_charge": -0.81, "iao_charge_in_the_clean_stack": -0.83}], "new_bonds_angstrom": {"Zr4–O91": 2.26, "Zr4–H262": 2.0, "Zr5–O95": 2.37, "Hf8–H262": 2.01, "Zr13–H262": 2.21}, "broken_bonds_angstrom": {"Hf9–O91": 3.16, "Hf10–O95": 2.89}, "largest_move_of_a_host_atom_angstrom": {"within 5 Å": 0.61, "beyond": 0.53}, "hirshfeld_spins": {"Zr4": 0.56, "Zr13": 0.09}, "hyperfine_couplings_MHz": [{"atom": "Zr4", "isotope": "Zr-91", "isotropic": 90.1, "principal_values": [64.3, 84.2, 121.8]}, {"atom": "H262", "isotope": "H-1", "isotropic": -23.2, "principal_values": [-36.0, -19.0, -14.5]}, {"atom": "Zr13", "isotope": "Zr-91", "isotropic": 11.5, "principal_values": [7.9, 11.1, 15.4]}, {"atom": "O91", "isotope": "O-17", "isotropic": -3.6, "principal_values": [-9.1, -1.1, -0.6]}], "localised_orbitals": [{"eV": 4.31, "spin": "up", "filling": 1.0, "share_on_the_near_atoms": 0.88, "largest_shares": {"Zr4": 0.46, "H262": 0.13}}], "included_correction_for_periodic_images_eV": 0.0}, {"charge": "−1", "net_spin_moment_mu_B": 0, "atoms": [{"atom": "H262", "bonds_angstrom": {"Zr4": 2.053, "Hf8": 2.139, "Zr13": 2.147}, "bond_angles_degrees": [97.6, 99.0, 109.5], "iao_charge": -0.24}, {"atom": "Zr4", "bonds_angstrom": {"H262": 2.053, "O208": 2.06, "O91": 2.188, "O109": 2.204, "O113": 2.208, "O248": 2.235, "O200": 2.281}, "iao_charge": 1.4, "iao_charge_in_the_clean_stack": 1.66}, {"atom": "O143", "bonds_angstrom": {"Si151": 1.611, "Hf10": 1.936}, "bond_angles_degrees": [165.8], "iao_charge": -0.8, "iao_charge_in_the_clean_stack": -0.81}, {"atom": "Hf8", "bonds_angstrom": {"O136": 1.92, "O111": 2.138, "H262": 2.139, "O261": 2.227, "O93": 2.25, "O110": 2.315}, "iao_charge": 1.22, "iao_charge_in_the_clean_stack": 1.54}, {"atom": "O227", "bonds_angstrom": {"Si174": 1.59, "Zr1": 2.058}, "bond_angles_degrees": [103.9], "iao_charge": -0.87, "iao_charge_in_the_clean_stack": -0.86}, {"atom": "Hf9", "bonds_angstrom": {"O123": 2.023, "O230": 2.043, "O248": 2.064, "O139": 2.185, "O188": 2.241, "O102": 2.295, "O112": 2.337}, "iao_charge": 1.61, "iao_charge_in_the_clean_stack": 1.64}, {"atom": "O91", "bonds_angstrom": {"Zr13": 2.009, "Hf20": 2.083, "Zr4": 2.188}, "bond_angles_degrees": [99.1, 113.0, 127.8], "iao_charge": -0.76, "iao_charge_in_the_clean_stack": -0.78}], "new_bonds_angstrom": {"Zr4–O91": 2.19, "Zr4–H262": 2.05, "Zr5–O95": 2.44, "Hf8–H262": 2.14, "Zr13–H262": 2.15}, "broken_bonds_angstrom": {"Zr4–O143": 3.09, "Hf8–O227": 2.84, "Hf9–O91": 3.1}, "largest_move_of_a_host_atom_angstrom": {"within 5 Å": 0.58, "beyond": 0.45}, "localised_orbitals": [{"eV": 3.58, "spin": "both", "filling": 1.0, "share_on_the_near_atoms": 0.82, "largest_shares": {"Hf8": 0.2, "H262": 0.13, "Zr4": 0.12, "Zr13": 0.11}}], "included_correction_for_periodic_images_eV": 0.02}], "hydrogen's_vibrations_in_r²SCAN": {"charge": "+3", "stretches_with_only_that_bond's_atoms_moving_per_cm": [{"bond": "O136–H262", "length_angstrom": 0.968, "with_H": {"harmonic": 3695, "anharmonic_fundamental": 3506}, "with_D": {"harmonic": 2690, "anharmonic_fundamental": 2589}}], "harmonic_modes_of_its_H_with_all_other_atoms_held_per_cm": [454, 862, 3588], "their_zero_point_energy_eV": {"H": 0.304, "D": 0.215}}, "higher_forms_with_the_passivant": {"charge +3": {"HSE06": [{"eV_higher": 0.08, "net_spin_moment_mu_B": 0, "new_bonds_angstrom": {"Zr4–O91": 2.08, "Zr5–O95": 2.27, "Zr13–O60": 2.53, "O208–H262": 0.97}, "broken_bonds_angstrom": {"Hf9–O91": 3.25, "Hf10–O95": 2.9}}], "r²SCAN": [{"eV_higher": 0.14, "net_spin_moment_mu_B": 0, "new_bonds_angstrom": {"Zr4–O91": 2.1, "Zr5–O95": 2.29, "Zr13–O60": 2.54, "O208–H262": 0.97}, "broken_bonds_angstrom": {"Hf9–O91": 3.25, "Hf10–O95": 2.86}}, {"eV_higher": 0.68, "net_spin_moment_mu_B": 0, "new_bonds_angstrom": {"Zr4–O91": 2.09, "Zr5–O95": 2.26, "Hf8–O208": 2.31, "Zr11–O54": 2.81, "Zr13–O60": 2.57, "O227–H262": 0.97}, "broken_bonds_angstrom": {"Hf9–O91": 3.21, "Hf10–O95": 2.99}}, {"eV_higher": 1.2, "net_spin_moment_mu_B": 0, "new_bonds_angstrom": {"Zr4–O91": 2.13, "Zr5–O95": 2.26, "Hf8–O208": 2.37, "Zr13–O60": 2.76, "O87–H262": 0.99}, "broken_bonds_angstrom": {"Hf9–O91": 3.29, "Hf10–O95": 3.03}}, {"eV_higher": 1.25, "net_spin_moment_mu_B": 0, "new_bonds_angstrom": {"Zr4–O91": 2.23, "Zr5–O95": 2.25, "Hf8–O208": 2.47, "Zr11–O54": 2.73, "Zr13–O60": 2.7, "O91–H262": 0.98}, "broken_bonds_angstrom": {"Hf9–O91": 3.38, "Hf10–O95": 2.96}}]}, "charge +2": {"HSE06": [{"eV_higher": 0.15, "net_spin_moment_mu_B": 1, "new_bonds_angstrom": {"Zr4–O91": 2.13, "Zr5–O95": 2.31, "O136–H262": 0.96}, "broken_bonds_angstrom": {"Zr4–O143": 2.86, "Hf9–O91": 3.18, "Hf10–O95": 2.94}}], "r²SCAN": [{"eV_higher": 0.17, "net_spin_moment_mu_B": 1, "new_bonds_angstrom": {"Zr4–O91": 2.15, "Zr5–O95": 2.34, "O136–H262": 0.97}, "broken_bonds_angstrom": {"Hf9–O91": 3.19, "Hf10–O95": 2.91}}, {"eV_higher": 1.1, "net_spin_moment_mu_B": 1, "new_bonds_angstrom": {"O91–H262": 0.98}, "broken_bonds_angstrom": {"Hf9–O91": 3.07}}, {"eV_higher": 1.5, "net_spin_moment_mu_B": 1, "new_bonds_angstrom": {"Zr4–O91": 2.22, "Zr5–O95": 2.34, "O87–H262": 0.98}, "broken_bonds_angstrom": {"Hf9–O91": 3.32, "Hf10–O95": 2.88}}, {"eV_higher": 1.54, "net_spin_moment_mu_B": 1, "new_bonds_angstrom": {"Zr4–O91": 2.13, "Zr4–H262": 2.04, "Zr5–O95": 2.53, "Hf8–H262": 2.05, "Zr13–H262": 2.32}, "broken_bonds_angstrom": {"Zr4–O143": 2.94, "Hf9–O91": 3.19}}]}, "charge +1": {"HSE06": [{"eV_higher": 0.16, "net_spin_moment_mu_B": 0, "new_bonds_angstrom": {"Zr4–H262": 2.08, "Hf8–H262": 2.12, "Zr13–H262": 2.33}}], "r²SCAN": [{"eV_higher": 0.1, "net_spin_moment_mu_B": 0, "new_bonds_angstrom": {"Zr4–H262": 2.08, "Hf8–H262": 2.11, "Zr13–H262": 2.31}}, {"eV_higher": 0.8, "net_spin_moment_mu_B": 0, "new_bonds_angstrom": {"Zr4–O91": 2.16, "Zr4–H262": 2.03, "Zr5–O95": 2.33, "Hf8–O109": 2.15, "Hf8–O208": 2.11, "Hf8–H262": 2.11, "Zr13–O109": 2.43, "Zr13–H262": 2.4, "Zr15–O59": 2.52}, "broken_bonds_angstrom": {"Hf8–O93": 3.2, "Hf8–O111": 3.13, "Hf9–O91": 3.12, "Hf10–O95": 2.86, "Hf10–O109": 3.82, "Zr15–O109": 4.39}}, {"eV_higher": 1.38, "net_spin_moment_mu_B": 0, "new_bonds_angstrom": {"Zr4–O91": 2.13, "Zr5–O95": 2.38, "O208–H262": 0.97}, "broken_bonds_angstrom": {"Hf9–O91": 3.2}}, {"eV_higher": 1.58, "net_spin_moment_mu_B": 0, "new_bonds_angstrom": {"Zr4–O91": 2.17, "Zr5–O95": 2.38, "O136–H262": 0.97}, "broken_bonds_angstrom": {"Zr4–O143": 3.02, "Hf9–O91": 3.11, "Hf10–O95": 2.89}}, {"eV_higher": 2.36, "net_spin_moment_mu_B": 0, "new_bonds_angstrom": {"O91–H262": 0.98}, "broken_bonds_angstrom": {"Hf9–O91": 2.99}}]}, "charge −1": {"r²SCAN": [{"eV_higher": 0.57, "net_spin_moment_mu_B": 0, "new_bonds_angstrom": {"Zr2–H262": 2.05, "Zr4–O91": 2.1, "Zr4–O110": 2.16, "Zr5–O95": 2.32, "Hf8–O208": 2.51, "Hf8–H262": 2.06, "Zr13–H262": 2.14, "Hf19–O110": 2.32}, "broken_bonds_angstrom": {"Zr2–O110": 4.11, "Hf8–O93": 3.09, "Hf9–O91": 3.18, "Hf10–O95": 2.85, "Hf17–O110": 4.0}}, {"eV_higher": 1.24, "net_spin_moment_mu_B": 0, "new_bonds_angstrom": {"Zr4–O91": 2.17, "Zr5–O95": 2.47, "O136–H262": 0.96}, "broken_bonds_angstrom": {"Zr4–O143": 3.15, "Hf8–O227": 3.06, "Hf9–O91": 2.96}}, {"eV_higher": 2.48, "net_spin_moment_mu_B": 0, "new_bonds_angstrom": {"Zr4–O91": 2.43, "Zr5–O95": 2.37, "Hf9–H262": 2.4, "O91–H262": 0.98}, "broken_bonds_angstrom": {"Zr4–O143": 3.02, "Hf8–O227": 2.9, "Hf9–O91": 3.19}}, {"eV_higher": 2.55, "net_spin_moment_mu_B": 0, "new_bonds_angstrom": {"Zr4–O91": 2.17, "Zr5–O95": 2.41, "O261–H262": 0.98}, "broken_bonds_angstrom": {"Zr4–O143": 2.93, "Hf8–O227": 3.0, "Hf9–O91": 3.07}}]}}, "charges_tried_and_not_held_with_the_passivant": {"r²SCAN": {"+4": "a hole lay in the stack's own filled states, wholly or in part"}}, "run_times": ["r²SCAN relaxation in our DFT code, 33 runs (260 to 262 atoms): 116 to 2,185 s each on 16 vCPUs (AMD EPYC, AMD EPYC 9755, Intel Xeon, Intel Xeon 6975P-C).", "search of the defect's forms with the learned potential PET-MAD, 6 runs (260 to 262 atoms): 131 to 401 s each on 16 vCPUs (AMD EPYC, Intel Xeon).", "r²SCAN single point with a search for lower states in our DFT code, 11 runs (260 to 262 atoms): 239 to 845 s each on 16 vCPUs (AMD EPYC, AMD EPYC 9755, Intel Xeon, Intel Xeon 6975P-C).", "r²SCAN rough single points on the proposed forms in our DFT code, 13 runs (260 to 262 atoms): 110 to 697 s each on 16 vCPUs (AMD EPYC, AMD EPYC 9755, Intel Xeon, Intel Xeon 6975P-C).", "relaxations with a learned potential, and not DFT, 27 runs (260 to 262 atoms): 6 to 19 s each on one shared H100.", "HSE06 relaxation in our DFT code, 5 runs (261 to 262 atoms): 552 to 1,072 s each on 16 vCPUs (AMD EPYC, Intel Xeon).", "HSE06 single point with a search for lower states in our DFT code, 6 runs (260 to 261 atoms): 48 to 68 s each on one H200.", "HSE06 relaxation in our DFT code, 7 runs (260 atoms): 20 to 46 s each on one H200.", "r²SCAN relaxation in our DFT code, 63 runs (260 to 262 atoms): 14 to 67 s each on one H100.", "r²SCAN single point with a search for lower states in our DFT code, 9 runs (261 atoms): 17 to 26 s each on one H100.", "HSE06 relaxation in our DFT code, 8 runs (261 atoms): 23 to 55 s each on one H100.", "HSE06 single point with a search for lower states in our DFT code, 5 runs (261 atoms): 51 to 66 s each on one H100.", "HISS single point with a search for lower states in our DFT code, 5 runs (260 atoms): 68 to 91 s each on one H200.", "HISS single point with a search for lower states in our DFT code, 6 runs (261 atoms): 70 to 96 s each on one H100.", "TASK single point with a search for lower states in our DFT code, 6 runs (260 to 261 atoms): 261 to 998 s each on 16 vCPUs (AMD EPYC, Intel Xeon).", "TASK single point with a search for lower states in our DFT code, 5 runs (261 atoms): 17 to 34 s each on one H100.", "r²SCAN displacements of hydrogen in our DFT code (261 atoms): 924 s on 16 vCPUs (Intel Xeon 6975P-C).", "HSE06 relaxation in our DFT code, 3 runs (262 atoms): 1,800 to 3,422 s each on 32 vCPUs (Intel Xeon).", "HSE06 single point with a search for lower states in our DFT code, 3 runs (262 atoms): 1,405 to 2,190 s each on 32 vCPUs (Intel Xeon)."]}